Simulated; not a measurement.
{"film": "amorphous Ga–Zn oxide (Ga:Zn = 1:1)", "defect": "one added H", "method": "Plane-wave PAW DFT in VASP 6.6.1, with the potentials In_d, Ga_d_GW, Zn, O and H, at 450 eV, in a periodic amorphous cell of about 72 metal atoms, made self-consistent at the one k-point (¼, ¼, ¼). Each run begins with a rough one in PBEsol, which in a charged cell gives a BRMIX warning, as it starts from neutral atoms. Every run is a single point at a structure that r²SCAN relaxed in our DFT code, in a cell that a learned potential had quenched. A defect's structure is a minimum from a search about one site. It needn't be the lowest there, nor its charge the stable one. The cell has one defect for about 100 O, and a uniform background cancels any charge. Its O are matched to the perfect film's by the least movement, which also names any vacant site, and a distance from the defect is from the nearest of that site and its H. r²SCAN and LAK are meta-GGAs, and HSE06 is a screened hybrid. A quadrupole coupling, as NMR sees it, is C_Q = eQV_zz/h, where V_zz is the largest principal value in size of the electric field gradient at the nucleus, with the atoms at rest and no spin. η is that tensor's asymmetry, from 0 to 1, and near 1 the sign of C_Q means little. Q is 2.85783 for ²H, −25.58 for ¹⁷O, 772 for ¹¹⁵In, 107 for ⁷¹Ga and 122 for ⁶⁷Zn, in mb (Pyykkö, Mol. Phys. 116, 1328, 2018), the last good to 8%. The cores are frozen, so their polarisation is left out. The atoms described are any H, any hydroxyl's O, the nearest metal to any H on metal and, where electrons are trapped, the nearby metal or pair of metals whose spheres gain most s electrons in r²SCAN. Beside an H, those must also match the metals that hold the electrons in our DFT code. If that leaves no O or no metal, the most changed one is added, which is that within 4 Å whose 1s level the defect moves most, up or down. In, Ga and Zn count as bonded to O within 2.65, 2.35 and 2.5 Å, and to H within 2.45, 2.2 and 2.25, and H to O within 1.3.", "film's_making": "The film is modelled by 8 cubic, periodic and stoichiometric cells of 162 atoms, with no surface and no hydrogen of their own. A learned potential cooled each from a melt, at 10 K/ps from 1,900 to 700 K, at no pressure. r²SCAN relaxed the cells to zero pressure, though a cube keeps a shear stress of about 1 GPa, and aged them: it put a vacancy (neutral, and +2) or a proton at each O, or a hydride beside each metal atom, relaxed, undid that and relaxed again, and kept any form that was over 0.04 eV lower with no O–O or metal–metal bond. A wider search can still find lower ones. A sputtered or ALD film isn't made so, and its structure may differ.", "known_errors": "Against PySCF's r²SCAN with all electrons in 11 small molecules, the gradients at In, Ga and Zn were on average 10 to 12% too small with the usual potentials, and 2 to 4% with semicore ones, which free the next s and p shells. With either they were about 4% too small at O, and 3% too large at H. In four cells of amorphous InGaZnO₄, semicore potentials raised In's by 10%, Ga's by 9% and Zn's by 4%. No value here is corrected for that. In five defects' cells with the usual potentials, a cutoff of 600 eV or four k-points moved an element's in r²SCAN by under 1% on average. No larger cell was tried, and no second code has repeated a film.", "lab_check": "Against seven measured couplings of Zn, Ga and O in crystalline oxides and hydroxides, r²SCAN's median miss was 20%, which misses our bar of 15%, LAK's 20% and HSE06's 18%. r²SCAN's were 20 to 26% too small at three Ga, 43% at the one Zn, and up to 17% too large at three O. With semicore potentials, which we tried afterwards, its median miss was 18%. We found none at In or H, or in a film.", "series": "Quadrupole couplings: added H atoms in amorphous Ga–Zn oxide (Ga:Zn = 1:1)", "cell": {"name": "cell 2, site 115", "atoms_with_no_defect": "Ga36 Zn36 O90", "side_Å": 12.53, "film's_density_g/cm³": 5.17}, "charge": "−1", "hydrogen_is": "H on metal", "atoms_within_4_Å_of_the_defect_or_described_below,_by_their_numbers_in_this_cell,_xyz_in_Å": "H 162: 0.00 0.00 0.00; Zn 41: -0.32 1.47 0.56; Zn 49: -1.09 -0.97 -1.15; Ga 17: 1.60 0.63 -1.45; O 115: 0.14 -0.02 -2.39; O 120: -2.37 -0.71 0.35; O 122: 2.31 -0.86 -0.45; O 90: 1.23 2.24 -0.51; O 147: 0.00 -1.42 2.26; O 150: -0.32 -2.83 -0.79; Ga 5: -1.78 -1.41 1.96; O 161: 0.16 1.87 2.38; O 124: -2.20 2.12 0.39; Ga 30: 1.54 -2.58 -0.88; Zn 45: 0.85 0.18 3.16; Ga 1: -3.40 0.78 0.09; Ga 34: 3.48 -0.34 0.95; Zn 60: 1.00 -2.99 2.07; O 116: 2.72 -0.30 2.66; O 157: -2.47 -1.77 -2.41", "about_this_form": ["This form came from a search for H on metal, which usually isn't the lowest at this charge: in r²SCAN a hydroxyl beside a metal–metal bond is often lower."], "nuclei": [{"nucleus": "²H of atom 162", "is": "an H on metal", "neighbours_(and_how_many_O_each_metal_has)": "Zn at 1.60 Å (3 O), Zn at 1.86 Å (4 O); nearest O at 2.40 and 2.50 Å", "C_Q_MHz": {"r²SCAN": 0.06, "LAK": 0.062, "HSE06": 0.062}, "η": {"r²SCAN": 0.23, "LAK": 0.24, "HSE06": 0.23}}, {"nucleus": "¹⁷O of atom 120", "is": "the most changed O within 4 Å", "neighbours_(and_how_many_O_each_metal_has)": "Ga at 1.83 Å (4 O), Ga at 1.85 Å (4 O), Zn at 1.99 Å (4 O)", "from_the_defect_Å": 2.5, "in_the_perfect_film": "Ga at 1.91 Å (4 O), Ga at 1.92 Å (4 O), Zn at 1.98 Å (4 O), Zn at 2.25 Å (4 O)", "moved_from_there_Å": 0.72, "in_the_perfect_film_in_r²SCAN": {"C_Q_MHz": 2.39, "η": 0.46}, "C_Q_MHz": {"r²SCAN": 5.35, "LAK": 5.09, "HSE06": 5.45}, "η": {"r²SCAN": 0.58, "LAK": 0.58, "HSE06": 0.61}}, {"nucleus": "⁶⁷Zn of atom 41", "is": "the nearest metal to an H on metal", "neighbours": "O at 1.93, 2.00 and 2.03 Å; H at 1.60 Å; nearest metal Ga at 2.90 Å", "from_the_defect_Å": 1.6, "in_the_perfect_film": "O at 1.92, 1.96, 1.96 and 2.25 Å; nearest metal Zn at 2.96 Å", "moved_from_there_Å": 0.19, "in_the_perfect_film_in_r²SCAN": {"C_Q_MHz": 29.7, "η": 0.44}, "C_Q_MHz": {"r²SCAN": -18.9, "LAK": -19.3, "HSE06": -19.8}, "η": {"r²SCAN": 0.86, "LAK": 0.86, "HSE06": 0.82}}], "other_atoms_within_4_Å": {"columns": "the atom (and its neighbours), its distance from the defect in Å, C_Q in MHz in the perfect film in r²SCAN, the same here in r²SCAN, LAK and HSE06, and η here in r²SCAN", "rows": ["Zn 49 (4 O and 1 H, was 4 O) 1.86 -6.9 15.6 16.0 16.0 0.71", "Ga 17 (4 O) 2.25 -16.7 -10.2 -10.2 -11.1 0.92", "O 115 (Ga2Zn) 2.40 4.81 4.56 4.13 4.78 0.34", "O 122 (Ga3) 2.50 6.07 6.51 6.15 6.71 0.39", "O 90 (Ga2Zn2, was Ga2Zn) 2.60 4.65 2.90 2.82 3.01 0.78", "O 147 (GaZn2) 2.67 5.01 5.55 5.19 5.72 0.38", "O 150 (GaZn3) 2.95 3.63 -3.69 -3.51 -3.82 0.72", "Ga 5 (4 O) 3.00 -12.5 12.9 12.9 13.7 0.92", "O 161 (Zn4) 3.03 3.07 2.19 2.04 2.27 0.41", "O 124 (Ga2Zn) 3.08 5.06 5.00 4.64 5.19 0.51", "Ga 30 (4 O) 3.13 -16.3 -15.2 -15.1 -15.7 0.81", "Zn 45 (4 O) 3.27 10.7 10.2 10.5 10.5 0.23", "Ga 1 (4 O) 3.49 16.4 -10.3 -10.2 -10.6 0.11", "Ga 34 (4 O) 3.63 -7.3 -8.4 -8.5 -8.8 0.57", "Zn 60 (4 O) 3.77 -22.9 -23.5 -23.9 -24.6 0.36", "O 116 (Ga2Zn) 3.81 4.89 4.75 4.47 4.94 0.31", "O 157 (GaZn3) 3.88 3.08 -3.38 -3.24 -3.52 0.72"]}, "run_times": ["r²SCAN ground state, with core levels and field gradients, in VASP, 2 runs (162 to 163 atoms): 400 to 463 s each on 16 vCPUs (AMD EPYC, Intel Xeon).", "LAK ground state, with core levels and field gradients, in VASP (163 atoms): 433 s on 16 vCPUs (AMD EPYC).", "HSE06 ground state, with core levels and field gradients, in VASP (163 atoms): 2,420 s on 16 vCPUs (AMD EPYC)."]}